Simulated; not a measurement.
{"formula": "SrPa2S6", "space_group": "P-31m", "property": "relaxed structure and formation energy", "method": {"name": "r²SCAN+rVV10", "program": "dft", "known_error": "On compounds of Pa to Cm in our tests, with or without rVV10, it missed over 50 measured formation enthalpies by 0.07 to 0.08 eV per atom and 147 volumes by 2.2% on average. Its competing phases and elements may have used any of our builds. Put on one zero, their energies agreed within 0.13 meV per atom in nine of ten, but about one magnetic run in fifty ended in another state."}, "notes": ["A learned potential took the relaxation's first steps, and DFT finished it. No distortion of lower symmetry was looked for, except any that an order of spins or orbitals brings, so the crystal may be unstable against one.", "The values with spin–orbit coupling rest on a further run, with no atom moved. All the others leave it out. With Pa to Cm we haven't tested the coupling's effect on the formation energy against measurement, and it can differ much between functionals and between programs.", "The hull is built from a list of measured and predicted phases of these elements, in the same method. Most of those were relaxed by a learned potential and then loosely by DFT, which in a few left the potential's cell as it was.", "In our tests the cohesive energies of Th to Cm missed by up to 1 eV per atom.", "Our list of phases has no other structure of this formula, so none was compared.", "Few compounds of Pa have been made, so a missing competing phase is likelier than usual.", "Protactinium has no stable isotope, so this crystal is radioactive.", "The gap in r²SCAN+rVV10 is typically 20 to 30% too narrow, by our tests.", "With spin–orbit coupling a gap in r²SCAN+rVV10 is usually too narrow, so it needn't be nearer the real one than the gap without."], "values": {"formation_energy_eV_per_atom": -1.918, "energy_above_hull_meV_per_atom": 17, "cohesive_energy_eV_per_atom": 5.71, "band_gap_eV": 2.1, "gap_is_direct": true, "least_direct_gap_eV": 2.1, "density_g_per_cm3": 4.82, "volume_Å3_per_atom": 28.38, "magnetic_order": "none", "formation_energy_with_spin_orbit_eV_per_atom": -1.934, "band_gap_with_spin_orbit_eV": 1.92, "least_direct_gap_with_spin_orbit_eV": 1.92, "dimensions_of_bonding": 3, "is_polar": false, "nearest_neighbours_Å": {"Pa–S": 2.64, "Sr–S": 3.02}, "neighbours": {"Sr": "6 S at 3.02 Å [SrS₆ octahedron, angles 86 to 94°]", "Pa": "6 S at 2.64 Å [PaS₆ octahedron, angles 81 to 94°]", "S": "2 Pa at 2.64 Å (99° apart) and 1 Sr at 3.02 Å"}, "lowest_mixture_of_other_formulas": [{"formula": "Pa2S5", "space_group": "C2/c", "share_of_atoms": 0.778, "formation_energy_eV_per_atom": -1.776, "structure_is_from": "Alexandria"}, {"formula": "SrS", "space_group": "Fm-3m", "share_of_atoms": 0.222, "formation_energy_eV_per_atom": -2.489, "structure_is_from": "the Materials Project"}], "energy_above_that_mixture_meV_per_atom": 17}, "structure": {"cell": {"a": 6.957, "c": 6.093}, "sites": [["Sr", "1a", 0, 0, 0], ["Pa", "2d", "1/3", "2/3", 0.5], ["S", "6k", 0.3682, 0, 0.2633]], "relaxed_in": "r²SCAN+rVV10", "before_relaxation": {"source": "a calculated one from the Alexandria database", "space_group": "P-31m", "cell": {"a": 7, "c": 6.237}, "sites": [["Sr", "1a", 0, 0, 0], ["Pa", "2d", "1/3", "2/3", 0.5], ["S", "6k", 0.3673, 0, 0.2701]]}}, "notes_on_the_results": {"notes": ["Through its 6 S, Sr shares corners with 12 Pa. Through its 6 S, Pa shares edges with 3 Pa, and corners with 6 Sr.", "The formation energy is relative to fcc Sr (ferromagnetic in r²SCAN+rVV10, unlike the real metal; the moments lower that metal by about 8 meV per Sr atom), tetragonal Pa and orthorhombic S₈.", "The relaxed crystal is itself among the listed phases, one from Alexandria.", "No moments survive from a start with parallel spins.", "The band gap is direct, at A. The valence bands are as high at a point near k = (0.42, 0.13, 0.28), to within 0.01 eV. Here k is in the reciprocal axes of the conventional cell."]}, "run_times": {"relaxation_and_ground_state": ["The learned potential PET-MAD, first guess at the structure, which DFT may not use (9 atoms): 12 s on 4 vCPUs (AMD EPYC).", "r²SCAN+rVV10 single point, 3 runs (9 atoms): from 7 s (36 k-points) to 11 s (150 k-points) on 4 vCPUs (AMD EPYC), summing to 29 s.", "r²SCAN+rVV10 relaxation (9 atoms, 4×4×4 k-mesh, 6 steps): 15 s on 4 vCPUs (AMD EPYC).", "r²SCAN+rVV10 single point with band energies, 3 runs (9 atoms, 4×4×4 k-mesh): from 11 s (bands at 21 k-points) to 16 s (bands at 48 k-points) on 4 vCPUs (AMD EPYC), summing to 39 s.", "r²SCAN+rVV10+SOC single point with band energies, 2 runs (9 atoms, 36 k-points): 6 s (bands at 8 k-points) and 9 s (with a search for the band edges over many further k-points) on 16 vCPUs (AMD EPYC).", "Together these used 10 vCPU-minutes."]}}